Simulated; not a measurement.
{"formula": "Tl2Cu2ThTe4", "space_group": "C2/m", "property": "band gap", "method": {"name": "HSE06, without phonons or spin–orbit coupling, but for the values that name the coupling", "program": "dft", "known_error": "In our tests on 80 compounds of Cu or Ag, HSE06 missed the measured gap by 0.35 eV on average, and was usually too narrow."}, "notes": ["The change that spin–orbit coupling makes to the gap is from HSE06 made self-consistent with it."], "values": {"band_gap_eV": 1.04, "gap_type": "direct", "valence_top_at": "Γ", "conduction_bottom_at": "Γ", "least_direct_gap_eV": 1.04, "band_gap_with_spin_orbit_eV": 0.94, "least_direct_gap_with_spin_orbit_eV": 0.94}, "structure": {"cell": {"a": 15.745, "b": 4.329, "c": 8.372, "beta": 109.65}, "sites": [["Tl", "4i", 0.1382, 0, 0.5631], ["Cu", "4i", 0.3147, 0, 0.0034], ["Th", "2a", 0, 0, 0], ["Te", "4i", 0.2071, 0, 0.1919], ["Te", "4i", 0.4738, 0, 0.2468]], "relaxed_in": "r²SCAN+rVV10", "starting_structure": "a calculated one from the Alexandria database"}, "ground_state": {"method": "r²SCAN+rVV10", "program": "dft", "energy_above_hull_meV_per_atom": 15, "band_gap_eV": 0.67, "band_gap_with_spin_orbit_eV": 0.61, "magnetic_order": "none"}, "notes_on_the_results": {"notes": ["The coupling changes the ground state's gap by at most a third, and on average narrows its direct gaps by under a third of the least one, so the bands are taken not to be inverted by it."]}, "run_times": {"this_property": ["HSE06 single point with band energies, 3 runs (9 atoms): from 9 s (16 k-points, bands at 5 k-points) to 54 s (80 k-points, bands at 4 k-points) on 16 vCPUs, summing to 74 s.", "HSE06 single point, 3 runs (9 atoms): from 18 s (16 k-points) to 80 s (80 k-points) on 16 vCPUs (Intel Xeon), summing to 1.9 min.", "HSE06+SOC single point (9 atoms, 36 k-points): 74 s on 16 vCPUs (AMD EPYC).", "Together these used 71 vCPU-minutes."]}}